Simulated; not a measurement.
{"property": "binding energies and charge levels of a defect pair", "host": "litharge-type SnO", "formula": "SnO", "space_group": "P4/nmm", "defect": "In on a site of Sn next to Y on a site of Sn", "symbol": "In_Sn–Y_Sn", "method": "The defects' values and the gaps are calculated by DFT, and not measured. The main ones are the hybrid HSE06's, with r²SCAN's beside them where those were obtained. The program is the DFT code, a plane-wave PAW code, at 420 eV, with one mean-value k-point in each supercell. In every functional the cell is held at r²SCAN's lattice, and the host's sites and the distances between them are r²SCAN's. At each charge r²SCAN relaxed many starts in the small cell (sites, bonds made or broken, spins and random moves), and the best of those in the main cell. HSE06 then relaxed the best few at the charges that might be stable, with further starts where a carrier might settle on one atom. Charged cells have Kumagai and Oba's correction (Phys. Rev. B 89, 195205), by our own code, with the static permittivity. Band edges are the perfect crystal's in the same functional, a hybrid's from a coarse mesh plus r²SCAN's change to a fine one, and they aren't shifted to the measured gap. As a check of the size, r²SCAN's lowest structures were relaxed again in the large cell. There is no spin–orbit coupling, dispersion term or vibrational energy. Each run's spin is collinear and fixed. Open shells with no net spin were tried only on dangling bonds in a covalent crystal, or where some moments had turned over by themselves. Holes on separate anions were mostly tried only with parallel spins, so their net spin is undecided.", "known_error": "Against 60 measured levels of pairs, most of them in Si and none a deep one in an oxide, this method's HSE06 missed by 0.09 eV on average and by at most 0.42, so close levels or spins may be in the wrong order, and 14 of the 60 came out metastable or at or beyond a band's edge. Against 18 measured binding energies HSE06 missed by 0.21 eV on average and by at most 0.74, nearly always binding too strongly. Other functionals' values weren't checked against measurements. Levels in wide-gap oxides and nitrides are probably less sure, since they move with the share of exact exchange. The large cell moved about 95% of r²SCAN's levels and bindings by 0.09 eV or less, though it tends to move a layered host's further. Searching 61 defects again, with three times the random moves, found a lower state in HSE06 for 5 of them, by 0.2 to 0.5 eV, and at 7 of 183 stable charges.", "definitions": "The two parts are nearest neighbours of their kinds of site, and an interstitial lies beside its partner or on an atom beside it. A binding energy is the separate parts' energy less the pair's, so it's positive where they attract. At a fixed charge the parts share it in the cheapest way that their counted states allow, which may leave a hole (h⁺) or an electron (e⁻) to the crystal. At a given Fermi level each has its own stable charge, and electrons come and go at that level. A neutral defect is the lowest of its neutral state and its charged ones with their carriers given to the crystal, at the band's edge or self-trapped. Each charge has the lowest sites, shape and spin that were found for it, so a level may join states on unlike sites. Levels are thermodynamic. Stable charges, structures and unlabelled values are HSE06's. A level at or just beyond an edge is of a localised state, and may lie inside the real gap, above all where HSE06's is too narrow. Another functional's values are for the same charges, from its own valence band, and may lie outside its own gap. They're left out where no such state was obtained in it, or its lowest isn't counted. A state isn't counted if a carrier has over 30% of its weight spread on the far half of the atoms, so shallow, hydrogen-like levels are missing, and such a donor or acceptor shows as charged across the gap. Nor is one in which the host breaks down at an extreme charge, by joining its anions with more holes than the parts bring or by further atoms leaving their sites, though most that have a milder charge's shape do count, as do most pairs with v_O at +2. Such states weren't searched in full. A state's energy is its cell's less the perfect cell's, with its electrons exchanged at the valence band's top and no reservoir for its atoms. Its nearest atoms are in Å from its middle. An atom's moment is the spin in its share of the cell, which can be a neighbour's dangling bond's. A small v is a vacancy.", "notes_with_values_in_HSE06_unless_they_name_another_method": ["Some of these results are doubtful; see the notes after them."], "band_gap_eV": {"HSE06": 0.61, "r2SCAN": 0.37}, "binding_energies": {"at_fixed_charge": [{"reaction": "In_Sn(-1) + Y_Sn(+1) → In_Sn–Y_Sn(0)", "binding_eV": {"HSE06": 0.42, "r2SCAN": 0.42, "r2SCAN_in_the_large_cell": 0.41}}], "by_fermi_level_in_HSE06": [{"fermi_level": "the valence band's top", "reaction": "In_Sn(-1) + Y_Sn(+1) → In_Sn–Y_Sn(0)", "binding_eV": {"HSE06": 0.42}}, {"fermi_level": "mid-gap", "reaction": "In_Sn(-1) + Y_Sn(+1) → In_Sn–Y_Sn(0)", "binding_eV": {"HSE06": 0.42}}, {"fermi_level": "the conduction band's bottom", "reaction": "In_Sn(-1) + Y_Sn(+1) → In_Sn–Y_Sn(0)", "binding_eV": {"HSE06": 0.42}}], "between_neutral_defects_in_HSE06": {"binding_eV": {"HSE06": 1.03}, "with_their_carriers_in_the_crystal": ["In_Sn(-1)", "Y_Sn(+1)"]}}, "stable_charges_in_HSE06": [0], "charge_transition_levels": [], "parts_alone": {"In_Sn": {"stable_charges_in_HSE06": [-1], "charge_transition_levels": []}, "Y_Sn": {"stable_charges_in_HSE06": [1], "charge_transition_levels": []}}, "states": [{"method": "HSE06", "charge": 2, "stable_for_fermi_levels_eV": null, "net_spin_μB": 0, "structure": "One O lies between the sites, with 1 In at 1.98 Å, 1 Y at 2.07 Å, 6 O at 2.90 to 3.68 Å and 4 Sn at 2.98 to 3.60 Å. One In lies 0.35 Å from a 4-fold site of Sn, with 5 O at 1.98 to 2.18 Å. One Y lies on a 4-fold site of Sn, with 5 O at 2.07 to 2.38 Å. A 4-fold site of O is empty, 6.37 Å from the O and 4.52 Å from the Y.", "energy_eV": {"HSE06": 2600.339}, "of_which_Kumagai_Oba_correction_eV": 0.294}, {"method": "HSE06", "charge": 0, "stable_for_fermi_levels_eV": [0.0, 0.61], "net_spin_μB": 0, "structure": "One In lies on a 4-fold site of Sn, with 4 O at 2.33 to 2.36 Å. One Y lies on a 4-fold site of Sn, with 4 O at 2.20 to 2.22 Å. Those two atoms are 3.57 Å apart.", "energy_eV": {"HSE06": 2599.725}, "of_which_Kumagai_Oba_correction_eV": 0, "nearest_atoms": ["In 0.87 0.88 1.29", "Y -0.87 -0.88 -1.29", "O 1.03 -0.90 -2.38", "O -0.92 1.03 -2.38", "O -0.89 -2.84 -2.31", "O -2.84 -0.92 -2.31", "O 0.93 2.88 2.48", "O 2.90 0.94 2.45", "O 0.94 -0.98 2.70", "O -1.02 0.96 2.70"], "next_state_found": {"method": "HSE06", "higher_by_eV": {"HSE06": 0.22}, "net_spin_μB": 0, "structure": "One In lies on a 4-fold site of Sn, with 4 O at 2.37 to 2.47 Å. One Y lies on a 4-fold site of Sn, with 4 O at 2.16 to 2.22 Å. Those two atoms are 3.61 Å apart."}}], "search": {"charges_tried": [-2, -1, 0, 1, 2], "r2SCAN_relaxations_in_the_small_cell": 332, "r2SCAN_relaxations_in_the_main_cell": 37, "HSE06_relaxations": 5}, "host_crystal": {"lattice": "relaxed in r²SCAN", "primitive_cell_Å": ["3.8076 0.0000 0.0000", "0.0000 3.8076 0.0000", "0.0000 0.0000 4.9395"], "atoms_Å": ["Sn 0.9519 0.9519 1.1471", "Sn 2.8557 2.8557 3.7924", "O 2.8557 0.9519 0.0000", "O 0.9519 2.8557 0.0000"], "static_permittivity_in_r2SCAN_xx_yy_zz": [20.8, 20.8, 11.6], "supercells": {"small": {"atoms": 72, "nearest_image_Å": 11.3}, "main": {"atoms": 120, "nearest_image_Å": 13, "matrix": [[-1, -2, 2], [2, 1, 2], [-2, 3, 0]], "k_point": [0.23, -0.23, -0.25]}, "large": {"atoms": 240, "nearest_image_Å": 17}}}, "notes_on_the_results": {"notes_with_values_in_HSE06_unless_they_name_another_method": ["In_Sn(+1) has a state whose carrier is too diffuse for this cell (34% of it is on the far half of the atoms), which isn't counted. As the cell gives it, it would be stable by up to 0.19 eV, so a level near that band may be missing.", "In_Sn(0) has a state whose carrier is too diffuse for this cell (34% of it is on the far half of the atoms), which isn't counted. As the cell gives it, it would be stable by up to 0.16 eV, so a level near that band may be missing."]}, "run_times": ["search of many r²SCAN relaxations, four at a time, in the small cell, 9 runs (72 atoms): 993 to 2,297 s each on 16 vCPUs (AMD EPYC).", "r²SCAN relaxation, in the main cell, 38 runs: 51 to 215 s each on 8 vCPUs (AMD EPYC, Intel Xeon).", "HSE06 band edges, in the primitive cell (4 atoms): 7 s on 32 vCPUs (AMD EPYC).", "r²SCAN band edges, in the primitive cell, 2 runs (4 atoms): 6 to 8 s each on 32 vCPUs (AMD EPYC).", "HSE06 relaxation, in the main cell, 6 runs: 6 to 8 s each on one H100.", "r²SCAN relaxation, in the large cell, 3 runs: 5 to 7 s each on one H100."]}